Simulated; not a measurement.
{"formula": "CaLa2Mg9", "space_group": "R-3m", "property": "relaxed structure and formation energy", "method": {"name": "r²SCAN", "program": "dft", "known_error": "On alloys and other crystals with few anions or none in our tests, it missed measured formation enthalpies by 0.05 eV per atom and volumes by 1.5% on average. Its competing phases and elements may have used any of our builds. Put on one zero, their energies agreed within 0.13 meV per atom in nine of ten, but about one magnetic run in fifty ended in another state."}, "notes": ["A learned potential took the relaxation's first steps, and DFT finished it. No distortion of lower symmetry was looked for, except any that an order of spins or orbitals brings, so the crystal may be unstable against one.", "The hull is built from a list of measured and predicted phases of these elements, in the same method. Most of those were relaxed by a learned potential and then loosely by DFT, which in a few left the potential's cell as it was.", "The states at the Fermi level are averaged over about 0.1 eV.", "A label such as Mg1 counts that element's sites, in the structure's order.", "The formation energy is relative to fcc Ca, double hcp La and hcp Mg.", "Our list of phases has no other structure of this formula, so none was compared."], "values": {"formation_energy_eV_per_atom": -0.085, "energy_above_hull_meV_per_atom": 54, "cohesive_energy_eV_per_atom": 2.2, "band_gap_eV": 0.0, "states_at_fermi_level_per_eV_per_atom": 0.74, "unenhanced_sommerfeld_coefficient_mJ_per_K2_per_mol_of_atoms": 1.75, "density_g_per_cm3": 2.7, "volume_Å3_per_atom": 27.55, "magnetic_order": "none", "dimensions_of_bonding": 3, "is_polar": false, "nearest_neighbours_Å": {"Mg–Mg": 3.05, "Ca–Mg": 3.56, "La–Mg": 3.59}, "neighbours": {"Ca": "18 Mg (6 at 3.56 and 12 at 3.97 Å) and 2 La at 4.44 Å", "La": "12 Mg (3 at 3.59, 3 at 3.60 and 6 at 3.64 Å), 3 La at 3.75 Å and 1 Ca at 4.44 Å", "Mg1": "6 Mg at 3.10 Å and 6 La at 3.60 Å [icosahedron]", "Mg2": "9 Mg (3 at 3.05, 3 at 3.09 and 3 at 3.56 Å) and 3 Ca at 3.56 Å", "Mg3": "7 Mg at 3.05 to 3.10 Å, 3 La (1 at 3.59 and 2 at 3.64 Å) and 2 Ca at 3.97 Å [icosahedron]"}, "lowest_mixture_of_other_formulas": [{"formula": "LaMg3", "space_group": "Fm-3m", "share_of_atoms": 0.606, "formation_energy_eV_per_atom": -0.152, "structure_is_from": "the Materials Project"}, {"formula": "CaMg2", "space_group": "P6_3/mmc", "share_of_atoms": 0.25, "formation_energy_eV_per_atom": -0.131, "structure_is_from": "the Materials Project"}, {"formula": "La2Mg17", "space_group": "P6_3/mmc", "share_of_atoms": 0.144, "formation_energy_eV_per_atom": -0.093, "structure_is_from": "the Materials Project"}], "energy_above_that_mixture_meV_per_atom": 54}, "structure": {"cell": {"a": 6.158, "c": 30.2}, "sites": [["Ca", "3a", 0, 0, 0], ["La", "6c", 0, 0, 0.147], ["Mg", "3b", 0, 0, 0.5], ["Mg", "6c", 0, 0, 0.3343], ["Mg", "18h", 0.1658, 0.8342, 0.2504]], "relaxed_in": "r²SCAN", "before_relaxation": {"source": "a calculated one from the Alexandria database", "space_group": "R-3m", "cell": {"a": 6.162, "c": 30.216}, "sites": [["Ca", "3a", 0, 0, 0], ["La", "6c", 0, 0, 0.1459], ["Mg", "3b", 0, 0, 0.5], ["Mg", "6c", 0, 0, 0.3342], ["Mg", "18h", 0.1654, 0.8346, 0.2498]]}}, "notes_on_the_results": {"notes": ["No lower state came from starting with parallel or opposed spins."]}, "run_times": {"relaxation_and_ground_state": ["The learned potential PET-MAD, first guess at the structure, which DFT may not use (12 atoms): 17 s on 4 vCPUs (AMD EPYC).", "r²SCAN single point, 7 runs (12 atoms): from 9 s (108 k-points, light settings) to 34 s (108 k-points, spin-polarised, light settings) on 4 vCPUs (AMD EPYC), summing to 2.2 min.", "r²SCAN single point, 4 runs (24 atoms, 64 k-points, spin-polarised, light settings): 10 to 19 s each on 16 vCPUs (AMD EPYC), summing to 57 s.", "r²SCAN relaxation (12 atoms, 108 k-points, 4 steps): 10 s on 16 vCPUs (AMD EPYC).", "r²SCAN single point with band energies (12 atoms, 196 k-points, bands at 88 k-points): 14 s on 16 vCPUs (AMD EPYC).", "Together these used 31 vCPU-minutes."]}}